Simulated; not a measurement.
{"formula": "Sc4PbC2Bi", "space_group": "P-6m2", "property": "plasma frequency and Fermi velocity", "method": {"name": "r²SCAN", "program": "The DFT code and BoltzTraP2 26.3.1", "known_error": "In our tests on 28 metals, its plasma frequencies missed the measured ones by 13% in the median and were mostly too high, most of all in the magnets Fe and FeSn, at 1.7 and 2.6 times the measured."}, "notes": ["BoltzTraP2 interpolated the bands from 300 irreducible k-points. The sums over the Fermi surface are at 300 K, without spin–orbit coupling. The plasma frequency is Drude's, unscreened. All electrons are taken to have one mean free path λ, which isn't calculated. Correlations that make electrons heavier are left out."], "structure": {"cell": {"a": 3.426, "c": 14.798}, "sites": [["Sc", "2g", 0, 0, 0.3312], ["Sc", "2h", "1/3", "2/3", 0.1708], ["Pb", "1a", 0, 0, 0], ["C", "2i", "2/3", "1/3", 0.2526], ["Bi", "1d", "1/3", "2/3", 0.5]], "relaxed_in": "r²SCAN", "starting_structure": "a calculated one from the Open Quantum Materials Database"}, "values": {"plasma_frequency_eV": 4.4, "rms_fermi_velocity_1e5_m_per_s": 5.6, "resistivity_times_mean_free_path_1e-16_ohm_m2": 18.7, "lowest_plasma_frequency_eV": 0.88, "highest_plasma_frequency_eV": 5.35, "resistivity_times_mean_free_path_along_best_axis_1e-16_ohm_m2": 12.9, "resistivity_times_mean_free_path_along_worst_axis_1e-16_ohm_m2": 176}, "ground_state": {"method": "r²SCAN", "program": "dft", "energy_above_hull_meV_per_atom": 0, "magnetic_order": "none"}, "notes_on_the_results": {"notes": ["The plasma frequency is 5.35 eV in the ab plane and 0.88 along c, with a root mean square of 4.40. On their own k-mesh, these sums have 0.44 states per eV and atom at the Fermi level.", "The resistivity times λ is 12.9 × 10⁻¹⁶ Ω m² in the ab plane and 176 along c, with a harmonic mean of 18.7."]}, "run_times": {"this_property": ["r²SCAN single point with band energies, 2 runs (8 atoms, 432 k-points): 24 s (bands at 72 k-points) and 30 s (bands at 120 k-points) on 4 vCPUs (Intel Xeon).", "r²SCAN single point with band energies, 3 runs (8 atoms, 432 k-points): from 11 s (bands at 300 k-points) to 24 s (bands at 320 k-points) on 16 vCPUs (Intel Xeon), summing to 59 s.", "BoltzTraP2, band interpolation and Boltzmann transport, 3 runs (8 atoms, 5 bands): from 7 s (120 irreducible k-points) to 16 s (300 irreducible k-points) on 4 vCPUs (Intel Xeon), summing to 31 s.", "Together these used 21 vCPU-minutes."]}}